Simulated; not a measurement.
{"formula": "Ce3Ru4Al12", "space_group": "P6_3/mmc", "property": "Mössbauer parameters", "of": {"nucleus": "99Ru"}, "method": {"name": "r²SCAN", "program": "dft", "known_error": "In our tests its isomer shifts missed 11 measured ones by 0.06 mm/s on average, of a range of 1.9."}, "notes": ["The parameters are for atoms at rest. Velocities are for the γ ray of 89.4 keV. The coupling is eQVzz, for the excited level's tabulated quadrupole moment Q of +231 mb (Stone, IAEA, INDC(NDS)-0833, 2021). A site's number counts its element's sites in the structure's order.", "The hyperfine field rests on the calculated magnetic order, leaves out its orbital and dipolar parts, which can be as large, and isn't given as a value. In our tests on two oxides, with parallel spins, it was 0.9 and 2.9 times the measured one.", "The isomer shift is against Ru metal, from the density at the nucleus by a straight line that is fitted to the measured shifts of 11 sites. Four of those are complex ions, which we calculated in salts of our own choice. We haven't compared this nucleus's calculated couplings with measured ones.", "Spin–orbit coupling is left out, which can move the gradients at and beside Ce. In our tests it moved some heavy elements' by next to nothing, and Bi's in Bi₂Se₃ by over half.", "The gradients are those of the magnetic state, whose order, uneven filling of the orbitals or slight distortion can give a site a gradient or an asymmetry that the structure's symmetry forbids.", "The remaining notes are on the crystal's structure and ground state.", "r²SCAN leaves the 4f electron of trivalent Ce at the Fermi level, which can make an insulator a metal. A partly filled 4f shell has several states in r²SCAN, and a calculation can end in one that is up to 0.1 eV per atom above the lowest.", "r²SCAN can give a metal moments that are too large, or that the real one lacks, and can choose the wrong order."], "values": {"sites": {"Ru1": {"isomer_shift_mm_per_s": -0.32, "quadrupole_coupling_mm_per_s": 0.24, "Vzz_1e21_V_per_m2": 3.15, "asymmetry": 0, "Vzz_axis": "along c (towards a neighbouring Al)", "contact_hyperfine_field_T": null}, "Ru2": {"isomer_shift_mm_per_s": -0.24, "quadrupole_coupling_mm_per_s": -0.22, "Vzz_1e21_V_per_m2": -2.89, "asymmetry": 0.53, "Vzz_axis": "at 57° to its shortest bond (to Al)", "contact_hyperfine_field_T": null}}, "mean_isomer_shift_mm_per_s": -0.26}, "structure": {"cell": {"a": 8.858, "c": 9.534}, "sites": [["Ce", "6h", 0.1935, 0.387, 0.25], ["Ru", "2a", 0, 0, 0], ["Ru", "6g", 0.5, 0, 0], ["Al", "2b", 0, 0, 0.25], ["Al", "4f", "1/3", "2/3", 0.0028], ["Al", "6h", 0.5618, 0.1236, 0.25], ["Al", "12k", 0.162, 0.324, 0.5777]], "relaxed_in": "r²SCAN", "starting_structure": "a measured one from the Crystallography Open Database"}, "ground_state": {"method": "r²SCAN", "program": "dft", "energy_above_hull_meV_per_atom": 0, "magnetic_order": "antiferromagnetic"}, "notes_on_the_results": {"notes": ["At Ru1 the calculation gives a contact hyperfine field of zero.", "At Ru2 the calculation gives a contact hyperfine field of zero.", "By Löwdin's projections, Ru1's d orbitals hold 7.73 electrons, and dxy + dx²−y² − (dxz + dyz)/2 − dz² is +0.09, with z along the axis of Vzz; Ru2's d orbitals hold 7.57 electrons, and dxy + dx²−y² − (dxz + dyz)/2 − dz² is −0.01, with z along the axis of Vzz. These counts move charge from anions to cations, so they compare only between sites with like neighbours, and to about 0.03 electron. A positive imbalance makes Vzz more positive, but uneven p orbitals, which aren't counted, often outweigh it."]}, "run_times": {"this_property": ["r²SCAN single point with electric field gradients, 2 runs (38 atoms, spin-polarised): 5.1 min (5×5×5 k-mesh) and 8.4 min (6×6×6 k-mesh) on 16 vCPUs (AMD EPYC).", "r²SCAN single point (38 atoms, 6×6×6 k-mesh, spin-polarised): 8.3 min on 16 vCPUs (AMD EPYC).", "Together these used 5.8 vCPU-hours."]}}